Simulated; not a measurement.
{"formula": "CsAcCoO4", "space_group": "P2_1/m", "property": "Bader charges", "method": {"name": "r²SCAN+U (U = 2.3 eV on Co), with Bader's analysis of the density", "program": "our DFT code", "known_error": "In our tests on over 100 crystals, our DFT code's and VASP's mean charges of an element differed by 0.01 e in the median, and by about 0.3 e at most, in perchlorates, where our DFT code's match a calculation with all the electrons."}, "notes": ["A Bader charge is not an oxidation state: in a salt it's usually smaller, and in an alloy it also counts how the atoms share the space.", "Our own script averages the atoms' charges, and gives any maximum of the density on a bond between two like atoms of a non-metal or metalloid to those atoms.", "The values leave out spin–orbit coupling.", "The remaining notes are on the crystal's structure and ground state.", "In our tests on oxides, the gap in r²SCAN with a U missed measured ones by 0.5 eV on average, and was about as often too wide as too narrow.", "r²SCAN+U can choose the wrong magnetic order, or give one to a crystal that really has none."], "values": {"mean_charges_e": {"Cs": 0.87, "Co": 1.64, "Ac": 2.29, "O": -1.2}, "mean_basin_volumes_Å3": {"Cs": 37.3, "Co": 9.0, "Ac": 22.3, "O": 17.5}}, "structure": {"cell": {"a": 6.199, "b": 5.858, "c": 8.138, "beta": 106.1}, "sites": [["Cs", "2e", 0.2219, 0.25, 0.4328], ["Co", "2e", 0.728, 0.25, 0.8322], ["Ac", "2e", 0.2655, 0.25, 0.9435], ["O", "2e", 0.9105, 0.25, 0.6982], ["O", "2e", 0.9112, 0.25, 0.0465], ["O", "4f", 0.4602, 0.5126, 0.1821]], "relaxed_in": "r²SCAN+U (U = 2.3 eV on Co)", "starting_structure": "a calculated one from the Alexandria database"}, "ground_state": {"method": "r²SCAN+U", "program": "our DFT code", "energy_above_hull_meV_per_atom": 74, "magnetic_order": "antiferromagnetic"}, "notes_on_the_results": {"notes": ["The basins leave out 2% of the cell, where the density is under 0.001 electrons per bohr³."]}, "run_times": {"this_property": ["Our DFT code, r²SCAN+U single point with Bader charges (28 atoms, 80 k-points, spin-polarised): 85 s on 16 vCPUs (Intel Xeon)."]}}